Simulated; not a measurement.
{"formula": "Ba8RhAu3", "space_group": "C222", "property": "electric field gradients and quadrupole couplings", "method": {"name": "r²SCAN", "program": "dft", "known_error": "These runs use's own PAW data, which differ from the ground state's."}, "notes": ["The gradients are for atoms at rest. Vzz is the tensor's principal value of largest size. A coupling is the size of eQVzz/h, for the isotope's tabulated quadrupole moment Q (Stone, IAEA, INDC(NDS)-0833, 2021). A site's number counts its element's sites in the structure's order.", "Spin–orbit coupling is left out, which can move the gradients at and beside Au. In our tests it moved some heavy elements' by next to nothing, and Bi's in Bi₂Se₃ by over half."], "caution": "Some of these results are doubtful; see the notes after them.", "structure": {"cell": {"a": 9.222, "b": 13.454, "c": 9.303}, "sites": [["Ba", "4g", 0, 0.2263, 0], ["Ba", "4h", 0, 0.2425, 0.5], ["Ba", "8l", 0.2336, 0.0069, 0.2351], ["Rh", "2a", 0, 0, 0], ["Au", "2d", 0, 0, 0.5], ["Au", "4k", 0.25, 0.25, 0.251]], "relaxed_in": "r²SCAN", "starting_structure": "a calculated one from the Alexandria database"}, "values": {"sites": {"Ba1": {"Vzz_1e21_V_per_m2": -5.5, "asymmetry": 0.89, "isotope": "137Ba", "quadrupole_coupling_size_MHz": 31.4, "highest_NQR_line_MHz": 17.6}, "Ba2": {"Vzz_1e21_V_per_m2": -6.39, "asymmetry": 0.68, "isotope": "137Ba", "quadrupole_coupling_size_MHz": 36.5, "highest_NQR_line_MHz": 19.6}, "Ba3": {"Vzz_1e21_V_per_m2": 1.5, "asymmetry": 0.65, "isotope": "137Ba", "quadrupole_coupling_size_MHz": 8.58, "highest_NQR_line_MHz": 4.58}, "Rh": {"Vzz_1e21_V_per_m2": -0.9, "asymmetry": 0.43}, "Au1": {"Vzz_1e21_V_per_m2": -5.93, "asymmetry": 0.47, "Vzz_axis": "along a", "isotope": "197Au", "quadrupole_coupling_size_MHz": 78.4, "highest_NQR_line_MHz": 40.6}, "Au2": {"Vzz_1e21_V_per_m2": -3.37, "asymmetry": 0.12, "Vzz_axis": "at 62° to its shortest bond (to Ba)", "isotope": "197Au", "quadrupole_coupling_size_MHz": 44.6, "highest_NQR_line_MHz": 22.4}}}, "ground_state": {"method": "r²SCAN", "program": "dft", "energy_above_hull_meV_per_atom": 0, "magnetic_order": "none"}, "notes_on_the_results": {"notes": ["At Au2, a coarser mesh of k-points changes the gradient by 6%.", "By Löwdin's projections in the DFT code, Au1's d orbitals hold 9.70 electrons, and dxy + dx²−y² − (dxz + dyz)/2 − dz² is −0.01, with z along the axis of Vzz; Au2's d orbitals hold 9.70 electrons, and dxy + dx²−y² − (dxz + dyz)/2 − dz² is −0.01, with z along the axis of Vzz. These counts move charge from anions to cations, so they compare only between sites with like neighbours, and to about 0.03 electron. A positive imbalance makes Vzz more positive, but uneven p orbitals, which aren't counted, often outweigh it.", "The gradient at Au1 and Au2 is less sure than the known error says. Those of linear gold(I) were 11 to 38% too small, and those of square-planar gold(III) up to 1.9 mm/s off, most of all where the measured one is near zero.", "At Ba1, Ba2, Ba3 and Rh, a coarser mesh of k-points may change the gradient by up to a quarter, or by 0.04 × 10²¹ V/m² where it is small.", "Where the asymmetry is near 1, Vzz's sign and axis say little."]}, "run_times": {"this_property": ["r²SCAN single point with electric field gradients (12 atoms, 384 k-points): 3.8 min on 4 vCPUs (Intel Xeon).", "r²SCAN single point with electric field gradients on a coarser k-mesh as a check (12 atoms, 180 k-points): 2.3 min on 4 vCPUs (Intel Xeon).", "r²SCAN single point (12 atoms, 180 k-points): 32 s on 16 vCPUs (AMD EPYC).", "Together these used 33 vCPU-minutes."]}}